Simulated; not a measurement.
{"formula": "Cu3VTe4", "space_group": "P-43m", "property": "lattice thermal conductivity", "of": {"temperature_K": 600}, "method": {"name": "the phonons' Boltzmann equation with three-phonon, four-phonon and isotope scattering, and wave-like tunnelling between branches, on forces from r²SCAN+rVV10", "program": "The DFT code, phono3py 4.13 and FourPhonon 1.3, with our own scripts for the force constants", "known_error": "In our test of r²SCAN near 300 K on 44 crystals that are bonded in three dimensions, it lay typically 13% above single crystals' measured values and 50% above polycrystals', and one in ten was off by a factor of 2."}, "notes": ["The crystal is taken as perfectly ordered, and any mixing of its elements on one kind of site, as in a solid solution, would usually lower the conductivity, and greatly if their masses differ widely.", "The conductivity is a mean over directions, for the perfect lattice as it is at 0 K, whether or not that survives to this temperature.", "The force constants were fitted to the forces in 78 randomly displaced supercells, with Born charges found by perturbation theory with r²SCAN.", "The strongest bonds set the cubic forces' share, which says little of a loosely held atom.", "The carriers' medians are weighted by the heat that each mode carries, and that of the free path needn't be the product of the other two. These medians follow whichever modes still carry the heat, so more scattering can raise them.", "Branches are counted from the lowest at each wavevector.", "The phonons' mesh has 1,331 wavevectors, and a listed mode's share of the heat is that of all its equivalent wavevectors together. The modes nearest Γ also stand for the longer waves that the mesh misses, so their shares, and those of the lowest frequencies, depend on the mesh. The four-phonon rates are sampled at random, so the lifetime and share of a mode that is scattered mostly that way can be far off.", "Tunnelling between branches is in the conductivity, and is left out of the shares of the heat and of the medians.", "The grains' walls are taken to scatter every phonon.", "Wavevectors q are in the reciprocal axes of the conventional cell.", "The values leave out spin–orbit coupling.", "The remaining notes are on the crystal's structure and ground state.", "r²SCAN+rVV10 puts Cu's and Ag's filled d levels too high, so such a compound's gap is typically 0.6 to 1.1 eV too narrow, and can close."], "caution": "Some of these results are doubtful; see the notes after them.", "values": {"conductivity_W_per_m_K": 3.1, "isotopically_pure_conductivity_W_per_m_K": 3.1, "conductivity_in_100_nm_grains_W_per_m_K": 1.8, "frequency_below_which_heat_is_carried_in_100_nm_grains_cm-1": {"50%": 39, "90%": 86}, "percent_of_heat_by_the_lowest_three_branches_in_100_nm_grains": 79, "lattice_thermal_diffusivity_mm2_per_s": 1.9, "isochoric_heat_capacity_MJ_per_m3_K": 1.64, "heat_carriers": {"median_free_path_nm": 51, "median_speed_km_per_s": 1.7, "median_lifetime_ps": 29, "percent_of_heat_capacity_that_carries_half_the_heat": 0.93}, "frequency_below_which_heat_is_carried_cm-1": {"50%": 32, "90%": 66}, "percent_of_heat_by_frequency_cm-1": {"0 to 10": 11, "10 to 20": 15, "20 to 30": 20, "30 to 40": 20, "40 to 50": 15, "50 to 60": 7, "60 to 70": 3, "70 to 80": 1, "80 to 90": 2, "90 to 100": 2, "over 100": 3}, "percent_of_heat_by_branch": {"1": 24, "2": 33, "3": 30, "4": 3, "5": 1, "6": 1, "7 to 24": 8}, "modes_that_carry_the_most_heat": [{"branch": 2, "at": "q = (1/11, 0, 0)", "equivalent_wavevectors": 6, "frequency_cm-1": 10, "speed_km_per_s": 1.9, "lifetime_ps": 270, "percent_of_heat": 5.4}, {"branch": 1, "at": "q = (1/11, 0, 0)", "equivalent_wavevectors": 6, "frequency_cm-1": 10, "speed_km_per_s": 1.9, "lifetime_ps": 270, "percent_of_heat": 5.4}, {"branch": 3, "at": "q = (1/11, 0, 0)", "equivalent_wavevectors": 6, "frequency_cm-1": 17, "speed_km_per_s": 3.1, "lifetime_ps": 89, "percent_of_heat": 5.1}, {"branch": 3, "at": "q = (1/11, 1/11, 0)", "equivalent_wavevectors": 12, "frequency_cm-1": 23, "speed_km_per_s": 3.0, "lifetime_ps": 51, "percent_of_heat": 4.6}, {"branch": 2, "at": "q = (1/11, 1/11, 0)", "equivalent_wavevectors": 12, "frequency_cm-1": 14, "speed_km_per_s": 1.9, "lifetime_ps": 120, "percent_of_heat": 4.4}, {"branch": 3, "at": "q = (2/11, 1/11, 0)", "equivalent_wavevectors": 24, "frequency_cm-1": 36, "speed_km_per_s": 2.7, "lifetime_ps": 30, "percent_of_heat": 3.4}, {"branch": 3, "at": "q = (2/11, 1/11, 1/11)", "equivalent_wavevectors": 24, "frequency_cm-1": 39, "speed_km_per_s": 2.7, "lifetime_ps": 23, "percent_of_heat": 2.5}, {"branch": 2, "at": "q = (2/11, 1/11, 0)", "equivalent_wavevectors": 24, "frequency_cm-1": 22, "speed_km_per_s": 1.8, "lifetime_ps": 44, "percent_of_heat": 2.2}], "heat_capacity_weighted_anharmonic_linewidth_percent_of_frequency": 2.4, "that_linewidth_without_four_phonon_scattering_percent": 0.7, "cubic_forces_at_classical_thermal_displacements_percent_of_harmonic": 28, "four_phonon_percent_of_heat_carrying_phonons_scattering": 20, "tunnelling_percent_of_conductivity": 2}, "structure": {"cell": {"a": 5.846}, "sites": [["Cu", "3c", 0, 0.5, 0.5], ["V", "1b", 0.5, 0.5, 0.5], ["Te", "4e", 0.2467, 0.2467, 0.2467]], "relaxed_in": "r²SCAN+rVV10", "starting_structure": "a calculated one from the Materials Project"}, "ground_state": {"method": "r²SCAN+rVV10", "program": "dft", "energy_above_hull_meV_per_atom": 0, "magnetic_order": "none"}, "notes_on_the_results": {"notes": ["The conductivity would be 30% higher without four-phonon scattering, and 1% lower in the relaxation-time approximation.", "Our own correction for the longest sound waves, which phono3py's mesh samples poorly, gives 12% of the conductivity.", "Tunnelling isn't calculated again for the mean values without four-phonon scattering, with one isotope of each element and in grains, but is held at 0.07 W/(m K).", "By the fitted force constants, the lowest optical mode at Γ is 63 cm⁻¹, with 63% of its kinetic energy on Te and 37% on Cu; and the lowest mode of the waves that double the cell, at X, is 37 cm⁻¹, moving the atoms mostly across the wavevector, with 68% of its kinetic energy on Te and 27% on Cu. Under 40 cm⁻¹ the fit can be off by tens of cm⁻¹, and can hide a weak instability.", "A separate calculation of its harmonic spectrum, by frozen waves, found no imaginary mode at its own wavevectors."]}, "run_times": {"this_property": ["Drawing of randomly displaced supercells: 1 s on 4 vCPUs (AMD EPYC).", "r²SCAN+rVV10 single point, 56 runs: from 11 s (32 atoms, 2×2×2 k-mesh) to 40 s (40 atoms, 6 k-points) on 16 vCPUs, summing to 16 min.", "r²SCAN+rVV10 single point, 26 runs: from 19 s (24 atoms, 2×2×2 k-mesh) to 33 s (24 atoms, 12 k-points) on 4 vCPUs (AMD EPYC), summing to 12 min.", "r²SCAN DFPT permittivity and Born charges with their ground state (8 atoms, 108 k-points, further k-points of its own for the field's response): 46 s on 4 vCPUs (Intel Xeon 6975P-C).", "phono3py and FourPhonon, phonon Boltzmann transport with three-phonon scattering and randomly sampled four-phonon processes, after a fit of force constants to given forces (8 atoms, 1,331 three-phonon q-points): 52 s on 16 vCPUs (AMD EPYC).", "Together these used 5.2 vCPU-hours."]}}